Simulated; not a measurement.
{"formula": "BiZnO2F", "space_group": "P2_1/m", "property": "electric field gradients and quadrupole couplings", "method": {"name": "r²SCAN+rVV10", "program": "dft", "known_error": "In our tests on 74 crystals, 83 quadrupole couplings of various elements lay typically 10% from the measured ones, and within 25% four times in five, though small ones can be far off."}, "notes": ["The gradients are for atoms at rest. Vzz is the tensor's principal value of largest size. A coupling is the size of eQVzz/h, for the isotope's tabulated quadrupole moment Q (Stone, IAEA, INDC(NDS)-0833, 2021, and for Bi arXiv:2503.19488). A site's number counts its element's sites in the structure's order. The gradients are calculated with harder PAW data than usual, which can change the gradients at elements other than Bi by about a tenth.", "Spin–orbit coupling is left out, which can move the gradients at and beside Bi. In our tests it moved some heavy elements' by next to nothing, and Bi's in Bi₂Se₃ by over half.", "The remaining notes are on the crystal's structure and ground state.", "Without spin–orbit coupling, a wide gap in r²SCAN+rVV10 of an oxide of Bi is typically within about 10% of the measured edge of absorption.", "With spin–orbit coupling a gap in r²SCAN+rVV10 is usually too narrow, so it needn't be nearer the real one than the gap without."], "values": {"sites": {"Bi": {"Vzz_1e21_V_per_m2": -61.0, "asymmetry": 0.07, "Vzz_axis": "at 24° to its shortest bond (to O)", "isotope": "209Bi", "quadrupole_coupling_size_MHz": 622, "highest_NQR_line_MHz": 104}, "Zn": {"Vzz_1e21_V_per_m2": 3.42, "asymmetry": 0.27, "isotope": "67Zn", "quadrupole_coupling_size_MHz": 10.1, "highest_NQR_line_MHz": 2.99}, "O1": {"Vzz_1e21_V_per_m2": -1.65, "asymmetry": 0.04, "isotope": "17O", "quadrupole_coupling_size_MHz": 1.02, "highest_NQR_line_MHz": 0.306}, "O2": {"Vzz_1e21_V_per_m2": 5.45, "asymmetry": 0.35, "isotope": "17O", "quadrupole_coupling_size_MHz": 3.37, "highest_NQR_line_MHz": 0.989}, "F": {"Vzz_1e21_V_per_m2": 5.38, "asymmetry": 0.47}}}, "structure": {"cell": {"a": 4.921, "b": 3.959, "c": 7.356, "beta": 87.54}, "sites": [["Bi", "2e", 0.2444, 0.25, 0.3579], ["Zn", "2e", 0.1312, 0.25, 0.8741], ["O", "2e", 0.9728, 0.25, 0.6133], ["O", "2e", 0.9922, 0.25, 0.1354], ["F", "2e", 0.52, 0.25, 0.8265]], "relaxed_in": "r²SCAN+rVV10", "starting_structure": "a calculated one from the Open Quantum Materials Database"}, "ground_state": {"method": "r²SCAN+rVV10", "program": "dft", "energy_above_hull_meV_per_atom": 73, "magnetic_order": "none"}, "notes_on_the_results": {"notes": ["By Löwdin's projections, Bi's p orbital along the axis of Vzz holds 0.72 electrons, and the two across it 0.53 each on average. These counts move charge from anions to cations, so they compare only between sites with like neighbours, and to about 0.03 electron. In our tests an imbalance of under 0.2 electron followed the gradient poorly."]}, "run_times": {"this_property": ["r²SCAN+rVV10 single point with electric field gradients (10 atoms, 280 k-points, 800 eV cutoff): 13 s on 16 vCPUs (AMD EPYC).", "r²SCAN+rVV10 single point (10 atoms, 280 k-points): 10 s on 16 vCPUs (Intel Xeon).", "Together these used 6.1 vCPU-minutes."]}}